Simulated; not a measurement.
{"formula": "Pd2CuAl3", "space_group": "P4/mmm", "property": "electric field gradients and quadrupole couplings", "method": {"name": "r²SCAN", "program": "our DFT code", "known_error": "In our tests on 74 crystals, 83 quadrupole couplings of various elements lay typically 10% from the measured ones, and within 25% four times in five, though small ones can be far off."}, "notes": ["The gradients are for atoms at rest. Vzz is the tensor's principal value of largest size. A coupling is the size of eQVzz/h, for the isotope's tabulated quadrupole moment Q (Stone, IAEA, INDC(NDS)-0833, 2021). A site's number counts its element's sites in the structure's order.", "The gradient at Pd is what is left of large parts that cancel. In our repeats of gradients over 0.3 × 10²¹ V/m² that passed our other checks, our DFT code's and VASP's sizes differed by over a quarter at 3 of 36 sites of Pd and 12 of 55 of Pt."], "caution": "Some of these results are doubtful; see the notes after them.", "structure": {"cell": {"a": 3.036, "c": 8.972}, "sites": [["Pd", "2g", 0, 0, 0.3279], ["Cu", "1a", 0, 0, 0], ["Al", "1d", 0.5, 0.5, 0.5], ["Al", "2h", 0.5, 0.5, 0.1612]], "relaxed_in": "r²SCAN", "starting_structure": "a calculated one from the Alexandria database"}, "values": {"sites": {"Pd": {"Vzz_1e21_V_per_m2": 1.0, "asymmetry": 0.0, "isotope": "105Pd", "quadrupole_coupling_size_MHz": 15.9, "highest_NQR_line_MHz": 4.78}, "Cu": {"Vzz_1e21_V_per_m2": -1.6, "asymmetry": 0.0, "Vzz_axis": "along c", "isotope": "63Cu", "quadrupole_coupling_size_MHz": 8.53, "highest_NQR_line_MHz": 4.26}, "Al1": {"Vzz_1e21_V_per_m2": 0.28, "asymmetry": 0.0, "isotope": "27Al", "quadrupole_coupling_size_MHz": 0.985, "highest_NQR_line_MHz": 0.296}, "Al2": {"Vzz_1e21_V_per_m2": -0.25, "asymmetry": 0.0, "isotope": "27Al", "quadrupole_coupling_size_MHz": 0.873, "highest_NQR_line_MHz": 0.262}}}, "ground_state": {"method": "r²SCAN", "program": "our DFT code", "energy_above_hull_meV_per_atom": 25, "magnetic_order": "none"}, "notes_on_the_results": {"notes": ["At Cu, a coarser mesh of k-points changes the gradient by 5%.", "By Löwdin's projections, Cu's d orbitals hold 9.72 electrons, and dxy + dx²−y² − (dxz + dyz)/2 − dz² is −0.02, with z along the axis of Vzz. These counts move charge from anions to cations, so they compare only between sites with like neighbours, and to about 0.03 electron. A positive imbalance makes Vzz more positive, but uneven p orbitals, which aren't counted, often outweigh it.", "At Pd, Al1 and Al2, a coarser mesh of k-points may change the gradient by up to a quarter, or by 0.04 × 10²¹ V/m² where it is small.", "The remaining notes are on the crystal's structure and ground state.", "Another structure of this formula, one from Alexandria in space group P-3m1, lies 9 meV per atom below the crystal."]}, "run_times": {"this_property": ["Our DFT code, r²SCAN single point with electric field gradients (6 atoms, 4,704 k-points): 9 s on 16 vCPUs (AMD EPYC).", "Our DFT code, r²SCAN single point with electric field gradients (6 atoms, 2,250 k-points): 16 s on 4 vCPUs (AMD EPYC).", "Our DFT code, r²SCAN single point (6 atoms, 1,024 k-points): 10 s on 4 vCPUs (AMD EPYC).", "Together these used 4.1 vCPU-minutes."]}}